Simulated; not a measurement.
{"formula": "Nb2V4Zn3C3", "space_group": "C2/c", "property": "relaxed structure and formation energy", "method": {"name": "r²SCAN", "program": "dft", "known_error": "On alloys and other crystals with few anions or none in our tests, it missed measured formation enthalpies by 0.05 eV per atom and volumes by 1.5% on average. Its competing phases and elements may have used any of our builds. Put on one zero, their energies agreed within 0.13 meV per atom in nine of ten, but about one magnetic run in fifty ended in another state."}, "notes": ["A learned potential took the relaxation's first steps, and DFT finished it. No distortion of lower symmetry was looked for, except any that an order of spins or orbitals brings, so the crystal may be unstable against one.", "The hull is built from a list of measured and predicted phases of these elements, in the same method. Most of those were relaxed by a learned potential and then loosely by DFT, which in a few left the potential's cell as it was.", "In our tests the cohesive energies of 22 transition metals missed by 0.4 eV per atom on average, and a compound carries its elements' errors in proportion.", "The states at the Fermi level are averaged over about 0.1 eV.", "A label such as V1 counts that element's sites, in the structure's order.", "Our list of phases has no other structure of this formula, so none was compared."], "values": {"formation_energy_eV_per_atom": -0.493, "energy_above_hull_meV_per_atom": 0, "cohesive_energy_eV_per_atom": 5.39, "band_gap_eV": 0.0, "states_at_fermi_level_per_eV_per_atom": 0.41, "unenhanced_sommerfeld_coefficient_mJ_per_K2_per_mol_of_atoms": 0.96, "density_g_per_cm3": 7.0, "volume_Å3_per_atom": 12.28, "magnetic_order": "none", "dimensions_of_bonding": 3, "is_polar": false, "nearest_neighbours_Å": {"V–C": 1.97, "Nb–C": 2.21, "Zn–Zn": 2.57}, "neighbours": {"Nb": "3 C (1 at 2.21, 1 at 2.22 and 1 at 2.25 Å), 8 V at 2.92 to 3.02 Å, 6 Zn at 3.02 to 3.29 Å and 1 Nb at 3.28 Å", "V1 and V2": "3 C at 1.97 to 2.02 Å, 3 Zn at 2.66 to 2.69 Å, 5 V at 2.68 to 3.00 Å and 4 Nb at 2.92 to 3.02 Å", "Zn1 and Zn2": "4 Zn at 2.57 Å, 4 V at 2.66 to 2.69 Å and 4 Nb at 3.02 to 3.29 Å", "C1 and C2": "4 V at 1.97 to 2.02 Å and 2 Nb at 2.21 to 2.25 Å [CV₄Nb₂ octahedron, angles 83 to 97°]"}, "lowest_mixture_of_other_formulas": [{"formula": "V2C", "space_group": "Pnma", "share_of_atoms": 0.312, "formation_energy_eV_per_atom": -0.572, "structure_is_by_analogy": true}, {"formula": "Nb3Zn3C", "space_group": "Fd-3m", "share_of_atoms": 0.292, "formation_energy_eV_per_atom": -0.413, "structure_is_from": "Alexandria"}, {"formula": "V6C5", "space_group": "P3_112", "share_of_atoms": 0.229, "formation_energy_eV_per_atom": -0.662, "structure_is_from": "the Materials Project"}, {"formula": "NbZn3", "space_group": "Pm-3m", "share_of_atoms": 0.167, "formation_energy_eV_per_atom": -0.203, "structure_is_from": "the Materials Project"}], "energy_above_that_mixture_meV_per_atom": -8}, "structure": {"cell": {"a": 8.884, "b": 5.12, "c": 13.299, "beta": 102.9}, "sites": [["Nb", "8f", 0.0433, 0.0807, 0.8903], ["V", "8f", 0.1095, 0.4081, 0.0786], ["V", "8f", 0.2273, 0.4205, 0.4216], ["Zn", "4e", 0, 0.4404, 0.25], ["Zn", "8f", 0.2381, 0.1529, 0.2518], ["C", "4c", 0.25, 0.25, 0], ["C", "8f", 0.0838, 0.2514, 0.5002]], "relaxed_in": "r²SCAN", "before_relaxation": {"source": "a calculated one from the Open Quantum Materials Database", "space_group": "C2/c", "cell": {"a": 8.95, "b": 5.158, "c": 13.358, "beta": 102.96}, "sites": [["Nb", "8f", 0.0445, 0.0808, 0.8924], ["V", "8f", 0.1094, 0.4091, 0.0783], ["V", "8f", 0.227, 0.42, 0.4219], ["Zn", "4e", 0, 0.4403, 0.25], ["Zn", "8f", 0.2378, 0.1523, 0.2516], ["C", "4c", 0.25, 0.25, 0], ["C", "8f", 0.0837, 0.2509, 0.5002]]}}, "notes_on_the_results": {"notes": ["Through its 3 C, Nb shares edges with 1 Nb and 2 V, and corners with 1 Nb (Nb–C–Nb 180°) and 8 V. Through its 3 C, each V shares edges with 1 Nb and 2 V, and corners with 4 Nb and 5 V (V–C–V 94 to 180°). That count leaves out Zn.", "The formation energy is relative to bcc Nb, bcc V, hcp Zn and graphite.", "The V₂C in the mixture lies 9 meV per atom below a measured form, which is in space group Pbcn (COD 1533881).", "No lower state came from starting with parallel or opposed spins."]}, "run_times": {"relaxation_and_ground_state": ["The learned potential PET-OMat, first guess at the structure, which DFT may not use (24 atoms): 11 s on 4 vCPUs (AMD EPYC).", "r²SCAN single point (24 atoms, 36 k-points, spin-polarised): 34 s on 4 vCPUs (AMD EPYC).", "r²SCAN single point, 11 runs: from 9 s (24 atoms, 120 k-points, light settings) to 35 s (48 atoms, 60 k-points, spin-polarised, light settings) on 16 vCPUs (AMD EPYC), summing to 3.7 min.", "r²SCAN relaxation (24 atoms, 144 k-points, 6 steps): 26 s on 16 vCPUs (AMD EPYC).", "r²SCAN single point with band energies (24 atoms, 192 k-points, bands at 234 k-points): 39 s on 16 vCPUs (AMD EPYC).", "Together these used 80 vCPU-minutes."]}}